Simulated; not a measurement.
{"formula": "PbSn3S6", "space_group": "P2_1/m", "property": "Mössbauer parameters", "of": {"nucleus": "119Sn"}, "method": {"name": "r²SCAN+rVV10", "program": "dft", "known_error": "In our tests its isomer shifts missed 27 measured ones by 0.12 mm/s on average, and its splittings were typically a quarter off, and too large for tin(II)."}, "notes": ["The parameters are for atoms at rest. Velocities are for the γ ray of 23.87 keV. The splitting has the sign of eQVzz, for the excited level's tabulated quadrupole moment Q of −132 mb (Stone, IAEA, INDC(NDS)-0833, 2021). A site's number counts its element's sites in the structure's order.", "The isomer shift is against CaSnO₃ or SnO₂, from the density at the nucleus by a straight line that is fitted to the measured shifts of 27 sites. How well it ranks similar crystals hasn't been tested.", "Spin–orbit coupling is left out, which can move the gradients at and beside Pb and Sn. In our tests it moved some heavy elements' by next to nothing, and Bi's in Bi₂Se₃ by over half.", "The remaining notes are on the crystal's structure and ground state.", "Without spin–orbit coupling, the gap in r²SCAN+rVV10 of a compound of Pb, Bi or Po can be far wider than the real one, as it is in PbTe and Bi₂Te₃."], "caution": "The crystal's structure or ground state is in some doubt; see the notes after the results.", "values": {"sites": {"Sn1": {"isomer_shift_mm_per_s": 1.29, "quadrupole_splitting_mm_per_s": 0.41, "Vzz_1e21_V_per_m2": -4.68, "asymmetry": 0.65, "Vzz_axis": "along b"}, "Sn2": {"isomer_shift_mm_per_s": 3.38, "quadrupole_splitting_mm_per_s": 1.26, "Vzz_1e21_V_per_m2": -15.0, "asymmetry": 0.25, "Vzz_axis": "at 26° to its shortest bond (to S)"}, "Sn3": {"isomer_shift_mm_per_s": 1.18, "quadrupole_splitting_mm_per_s": -0.17, "Vzz_1e21_V_per_m2": 1.88, "asymmetry": 0.76, "Vzz_axis": "at 69° to its shortest bond (to S)"}}, "mean_isomer_shift_mm_per_s": 1.95}, "structure": {"cell": {"a": 13.116, "b": 3.78, "c": 11.358, "beta": 120.55}, "sites": [["Pb", "2e", 0.2228, 0.25, 0.4499], ["Sn", "2e", 0.2175, 0.25, 0.7645], ["Sn", "2e", 0.4763, 0.25, 0.3015], ["Sn", "2e", 0.9127, 0.25, 0.0602], ["S", "2e", 0.1346, 0.25, 0.1157], ["S", "2e", 0.4035, 0.25, 0.7435], ["S", "2e", 0.6305, 0.25, 0.5588], ["S", "2e", 0.712, 0.25, 0.0451], ["S", "2e", 0.8718, 0.25, 0.4064], ["S", "2e", 1.0178, 0.25, 0.7628]], "relaxed_in": "r²SCAN+rVV10", "starting_structure": "a calculated one from the Alexandria database"}, "ground_state": {"method": "r²SCAN+rVV10", "program": "dft", "energy_above_hull_meV_per_atom": 61, "magnetic_order": "none"}, "notes_on_the_results": {"notes": ["By Löwdin's projections, Sn1's valence shell holds 1.21 s and 1.96 p electrons, of which the p orbital along the axis of Vzz holds 0.67 electrons, and the two across it 0.65 each on average; Sn2's valence shell holds 1.80 s and 1.71 p electrons, of which the p orbital along the axis of Vzz holds 0.68 electrons, and the two across it 0.52 each on average; Sn3's valence shell holds 1.19 s and 1.99 p electrons, of which the p orbital along the axis of Vzz holds 0.65 electrons, and the two across it 0.67 each on average. These counts move charge from anions to cations, so they compare only between sites with like neighbours, and to about 0.03 electron. In our tests an imbalance of under 0.2 electron followed the gradient poorly. In a few test crystals an s electron was worth about +3.6 mm/s of shift, and a p electron −0.4.", "The remaining notes are on the crystal's structure and ground state.", "The crystal's relaxation moved far from the starting structure."]}, "run_times": {"this_property": ["r²SCAN+rVV10 single point with electric field gradients (20 atoms, 84 k-points): 14 s on 16 vCPUs (Intel Xeon).", "r²SCAN+rVV10 single point (20 atoms, 84 k-points): 30 s on 16 vCPUs (Intel Xeon).", "Together these used 12 vCPU-minutes."]}}